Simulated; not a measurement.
{"material": "amorphous SiO₂/largely crystalline HfO₂ with an oxide layer of 75% Li and 25% Ta", "family": "dipole layers between amorphous silica and largely crystalline hafnia", "design": {"dopant": "Ta", "codopant": "Li", "share": 75}, "added_cations_1e14_per_cm2": {"Li": 5.44, "Ta": 1.81}, "method": "Learned potentials made this structure. NEP89 quenched the two films, and PET-MAD relaxed them, and then, with every mass set to 25 u, melted the middle of the stack at 5000 K, held it at 3200 K for 4.5 ps, cooled it to 1400 K in 9 ps and then to 100 K, and relaxed it. r²SCAN at 500 eV (PAW, Γ point, dipole correction) then relaxed it for up to 12 steps, towards 0.12 eV/Å. Atoms tagged 0 stayed where the potentials put them, and those tagged 2 moved as one body. The undoped stacks' and crystalline oxides' values were calculated beforehand in the DFT code, with the same PAW files. A threshold shift is the vacuum step of a blank, which is the same stack with a layer of HfO₂, less this stack's.", "check_against_measurements": "This method missed its check: for six elements, differences between mean shifts were 0.32 V off, where 0.25 was allowed and predicting no change gives 0.44. That supports a large change's direction, and not its size. The other quantities are unchecked. No measured shift was compared for Li.", "limits": "There is no silicon channel, gate metal or fixed charge, and the layer was put at the interface by hand. The potentials have no explicit long-range electrostatics. PET-MAD's energies favour large dipoles more than r²SCAN's do, so it probably exaggerates differences between layers. The slab's free faces can set its gap. The melt's height is fixed by an assumed volume for each oxide, which the added thickness mostly repeats.", "note": "This is one small glass. Its step scatters from glass to glass by 0.6 to 1.2 V, depending on the layer, so only the mean of many is a prediction. A state's shares are as the DFT code divides it among the atoms, and another division would give other shares.", "zero_of_the_shifts": "The blank only adds HfO₂ to HfO₂, which should shift nothing, yet its vacuum step lies 0.26 ± 0.05 V from that of the stack with no layer, for an unknown cause. So the zero of these shifts is unsure by about that much, and those from the blank were mostly more negative than the measured ones.", "threshold_shift_of_all_cells_V": {"mean": -0.899, "standard_error": 0.077, "cells": 127, "mean_from_the_stack_with_no_layer": -0.644}, "r2SCAN": {"vacuum_step_hafnia_less_silica_eV": -1.159, "slab_gap_eV": 3.826, "highest_filled_state_shares": {"O": 0.93, "Si": 0.05, "Hf": 0.0, "Li": 0.02, "Ta": 0.0}, "lowest_empty_state_shares": {"O": 0.4, "Si": 0.0, "Hf": 0.25, "Li": 0.01, "Ta": 0.34}, "threshold_shift_V": 0.385, "largest_force_left_eV_per_angstrom": 0.091, "dopants": {"Li": {"effective_coordination_number": 3.25, "oxygen_bond_angstrom": 1.969, "share_of_its_oxygens_on_Si": 0.53, "share_of_its_oxygens_on_Hf": 0.68}, "Ta": {"effective_coordination_number": 4.77, "oxygen_bond_angstrom": 1.922, "share_of_its_oxygens_on_Si": 0.3, "share_of_its_oxygens_on_Hf": 0.7}}, "Si_O_Si_bridges": 42, "oxygens_on_one_Si": 12, "O_O_bonds": 0}, "structure_from_the_learned_potentials": {"cell_angstrom": [10.5, 10.5, 28.0], "elements": "O O O O O O Si O O O O Si O Si O O O O O O Si Si O O O Si O O Si Si O O Si O O O Si Si O O O Si O Si O Si O O O O O Si Si Si O O Si Si O Si O Si O Si O O O Si O O O Si O O O Hf O O O Hf Hf Hf O O O Hf Hf O O O O O O O O O O O Hf O O Hf O Hf O Hf O O Hf Hf O O Hf O O Hf Hf Hf O O O O O Hf Hf Hf O O O O O O Hf O O O Hf Hf O O Hf Hf O O Li O Ta Li O O Li O O Li Ta O Li Li O O", "tags": "1000110101101101010001000110101111010011010010111001100011011011001000101211222212112122121222211111122121122121211221122221211112122112111222121111111111111111", "positions_angstrom": [[10.398, 5.048, 12.504], [0.661, 9.747, 8.273], [6.392, 0.08, 6.008], [7.056, 6.276, 7.898], [9.145, 1.357, 12.291], [6.558, 4.39, 9.695], [3.548, 4.322, 8.52], [1.15, 0.325, 13.019], [1.014, 5.761, 5.65], [2.09, 8.813, 10.497], [4.209, 6.771, 11.838], [2.032, 4.522, 5.949], [5.603, 0.752, 12.896], [6.626, 9.474, 10.079], [0.21, 8.219, 6.155], [8.734, 2.184, 9.613], [8.786, 9.761, 6.998], [3.65, 5.415, 9.703], [6.623, 9.384, 8.422], [3.448, 2.837, 9.167], [7.683, 5.137, 8.829], [4.483, 10.476, 12.04], [4.848, 4.446, 7.551], [6.923, 8.059, 6.073], [3.56, 4.6, 5.297], [10.355, 5.968, 9.604], [4.911, 4.168, 11.71], [0.083, 6.417, 8.062], [1.659, 9.984, 9.539], [8.781, 2.547, 8.023], [7.056, 8.066, 10.849], [2.423, 4.876, 11.984], [0.989, 3.252, 16.104], [3.889, 9.156, 12.821], [0.452, 0.403, 5.895], [1.123, 2.704, 11.923], [10.4, 6.648, 6.452], [6.131, 1.59, 6.576], [0.627, 4.571, 10.013], [8.91, 7.284, 12.68], [1.228, 3.154, 5.5], [0.986, 4.256, 11.585], [7.602, 1.926, 7.135], [0.953, 1.858, 6.461], [0.224, 6.999, 10.793], [5.069, 4.354, 5.944], [8.753, 5.791, 9.833], [5.117, 9.782, 10.659], [7.164, 2.784, 11.647], [2.431, 1.623, 7.071], [10.278, 2.245, 7.515], [1.635, 1.179, 11.741], [8.178, 1.619, 11.036], [3.51, 1.493, 8.263], [5.62, 2.829, 5.624], [5.017, 1.381, 7.729], [7.405, 7.116, 12.146], [6.474, 4.199, 11.301], [8.871, 6.285, 5.965], [3.805, 5.289, 11.32], [0.926, 0.679, 10.384], [7.275, 6.494, 6.306], [7.085, 5.537, 11.981], [10.432, 6.716, 12.394], [2.263, 4.556, 7.561], [8.531, 4.134, 7.891], [7.527, 0.193, 10.604], [10.399, 9.663, 6.828], [6.222, 5.468, 5.552], [3.064, 0.186, 9.072], [1.009, 7.352, 13.361], [7.186, 9.444, 6.887], [2.858, 0.337, 16.417], [3.904, 10.322, 22.69], [0.485, 1.576, 19.12], [9.322, 2.47, 18.405], [9.141, 2.676, 20.689], [7.401, 7.882, 22.645], [7.406, 10.325, 22.693], [5.652, 3.924, 22.273], [3.93, 4.071, 15.496], [7.403, 1.265, 21.168], [9.954, 3.179, 16.589], [6.233, 9.304, 17.814], [3.902, 2.63, 22.64], [2.219, 0.946, 18.22], [3.907, 6.51, 21.167], [9.154, 0.146, 20.879], [2.004, 2.749, 17.312], [3.901, 5.073, 22.698], [4.914, 4.006, 17.297], [2.147, 2.67, 20.688], [0.407, 5.069, 22.703], [9.149, 7.924, 20.687], [5.656, 0.147, 20.876], [5.957, 6.63, 16.726], [7.357, 6.537, 19.061], [1.164, 9.632, 18.319], [5.719, 2.53, 18.483], [6.249, 10.066, 15.314], [3.81, 6.572, 19.02], [5.656, 9.175, 22.265], [5.65, 2.673, 20.685], [4.568, 9.831, 16.501], [7.402, 5.074, 22.702], [6.884, 4.873, 16.55], [7.449, 1.326, 18.831], [0.397, 2.627, 22.643], [9.151, 3.924, 22.277], [7.56, 0.078, 16.937], [5.655, 5.394, 20.883], [4.01, 1.424, 19.008], [7.404, 6.513, 21.173], [8.123, 1.276, 15.085], [3.27, 1.015, 11.729], [2.157, 9.172, 22.266], [0.408, 6.507, 21.17], [9.974, 1.087, 14.083], [8.658, 5.782, 16.593], [2.163, 7.919, 20.681], [7.396, 2.631, 22.646], [3.911, 7.88, 22.638], [9.155, 5.397, 20.89], [2.138, 7.793, 18.507], [3.903, 1.261, 21.165], [9.227, 5.845, 18.48], [10.456, 9.892, 15.05], [5.778, 1.368, 16.81], [8.633, 8.684, 16.797], [0.412, 7.878, 22.637], [4.085, 2.304, 14.731], [2.155, 5.392, 20.88], [9.154, 9.176, 22.27], [10.225, 4.223, 18.848], [0.418, 6.764, 19.042], [0.405, 10.319, 22.696], [5.588, 7.519, 18.51], [6.1, 1.629, 14.616], [3.822, 8.881, 18.114], [2.152, 0.144, 20.877], [0.403, 1.259, 21.17], [2.153, 3.923, 22.273], [1.885, 4.558, 15.619], [5.656, 7.922, 20.681], [1.331, 6.519, 15.055], [4.087, 8.313, 15.299], [10.409, 9.266, 16.763], [1.73, 8.887, 12.433], [0.939, 2.231, 14.829], [7.469, 3.767, 18.136], [2.493, 1.125, 14.637], [9.52, 0.517, 17.34], [4.191, 5.746, 14.374], [1.552, 3.78, 19.177], [4.563, 7.473, 13.698], [6.284, 3.723, 15.028], [3.765, 8.2, 10.594], [7.3, 7.787, 15.718], [1.099, 7.727, 16.679], [6.441, 7.569, 13.456]]}, "structure_after_r2SCAN": {"cell_angstrom": [10.5, 10.5, 28.0], "elements": "O O O O O O Si O O O O Si O Si O O O O O O Si Si O O O Si O O Si Si O O Si O O O Si Si O O O Si O Si O Si O O O O O Si Si Si O O Si Si O Si O Si O Si O O O Si O O O Si O O O Hf O O O Hf Hf Hf O O O Hf Hf O O O O O O O O O O O Hf O O Hf O Hf O Hf O O Hf Hf O O Hf O O Hf Hf Hf O O O O O Hf Hf Hf O O O O O O Hf O O O Hf Hf O O Hf Hf O O Li O Ta Li O O Li O O Li Ta O Li Li O O", "tags": "1000110101101101010001000110101111010011010010111001100011011011001000101211222212112122121222211111122121122121211221122221211112122112111222121111111111111111", "positions_angstrom": [[10.367, 5.143, 12.486], [0.661, 9.747, 8.273], [6.392, 0.08, 6.008], [7.056, 6.276, 7.898], [9.101, 1.357, 12.209], [6.54, 4.416, 9.694], [3.548, 4.322, 8.52], [1.08, 0.4, 12.957], [1.014, 5.761, 5.65], [2.001, 8.926, 10.56], [4.178, 6.86, 11.776], [2.032, 4.522, 5.949], [5.543, 0.851, 12.681], [6.565, 9.502, 10.06], [0.21, 8.219, 6.155], [8.701, 2.215, 9.607], [8.786, 9.761, 6.998], [3.628, 5.432, 9.688], [6.623, 9.384, 8.422], [3.448, 2.837, 9.167], [7.683, 5.137, 8.829], [4.397, 10.533, 11.921], [4.848, 4.446, 7.551], [6.923, 8.059, 6.073], [3.56, 4.6, 5.297], [10.332, 6.001, 9.6], [4.886, 4.239, 11.71], [0.083, 6.417, 8.062], [1.622, 10.059, 9.541], [8.781, 2.547, 8.023], [7.025, 8.121, 10.843], [2.402, 4.943, 11.987], [0.819, 3.355, 15.923], [3.84, 9.248, 12.77], [0.452, 0.403, 5.895], [1.064, 2.786, 11.919], [10.4, 6.648, 6.452], [6.131, 1.59, 6.576], [0.625, 4.627, 10.012], [8.87, 7.362, 12.661], [1.228, 3.154, 5.5], [0.959, 4.336, 11.588], [7.602, 1.926, 7.135], [0.953, 1.858, 6.461], [0.179, 7.074, 10.752], [5.069, 4.354, 5.944], [8.739, 5.799, 9.837], [5.034, 9.779, 10.577], [7.146, 2.852, 11.665], [2.431, 1.623, 7.071], [10.278, 2.245, 7.515], [1.555, 1.264, 11.687], [8.099, 1.66, 11.003], [3.51, 1.493, 8.263], [5.62, 2.829, 5.624], [5.017, 1.381, 7.729], [7.361, 7.182, 12.143], [6.449, 4.262, 11.302], [8.871, 6.285, 5.965], [3.78, 5.358, 11.309], [0.887, 0.812, 10.294], [7.275, 6.494, 6.306], [7.065, 5.599, 11.975], [10.391, 6.808, 12.353], [2.263, 4.556, 7.561], [8.531, 4.134, 7.891], [7.41, 0.265, 10.564], [10.399, 9.663, 6.828], [6.222, 5.468, 5.552], [3.064, 0.186, 9.072], [0.974, 7.452, 13.298], [7.186, 9.444, 6.887], [2.618, 0.419, 16.234], [3.692, 10.406, 22.44], [0.249, 1.654, 18.88], [9.118, 2.569, 18.155], [8.929, 2.759, 20.439], [7.189, 7.966, 22.395], [7.194, 10.409, 22.443], [5.44, 4.007, 22.023], [3.748, 4.122, 15.279], [7.191, 1.348, 20.918], [9.766, 3.301, 16.351], [6.027, 9.392, 17.594], [3.69, 2.713, 22.39], [2.006, 1.043, 18.027], [3.695, 6.593, 20.917], [8.942, 0.229, 20.629], [1.806, 2.868, 17.157], [3.689, 5.156, 22.448], [4.719, 4.08, 17.076], [1.935, 2.753, 20.438], [0.195, 5.153, 22.453], [8.937, 8.007, 20.437], [5.444, 0.23, 20.626], [5.775, 6.704, 16.496], [7.144, 6.619, 18.82], [0.959, 9.715, 18.117], [5.525, 2.608, 18.25], [6.021, 10.176, 15.103], [3.602, 6.648, 18.764], [5.444, 9.258, 22.015], [5.437, 2.756, 20.435], [4.363, 9.952, 16.325], [7.19, 5.158, 22.452], [6.674, 4.941, 16.329], [7.265, 1.396, 18.582], [0.185, 2.711, 22.393], [8.939, 4.008, 22.027], [7.367, 0.138, 16.716], [5.443, 5.477, 20.633], [3.817, 1.502, 18.766], [7.192, 6.596, 20.923], [7.94, 1.36, 14.918], [3.187, 1.081, 11.649], [1.945, 9.255, 22.016], [0.195, 6.59, 20.92], [9.833, 1.129, 14.017], [8.427, 5.905, 16.348], [1.951, 8.002, 20.431], [7.184, 2.715, 22.396], [3.699, 7.964, 22.388], [8.943, 5.481, 20.64], [1.95, 7.883, 18.277], [3.691, 1.344, 20.915], [9.023, 5.952, 18.244], [10.201, 9.844, 14.804], [5.591, 1.459, 16.598], [8.469, 8.738, 16.696], [0.2, 7.961, 22.387], [3.918, 2.35, 14.535], [1.943, 5.475, 20.63], [8.942, 9.26, 22.02], [10.017, 4.324, 18.603], [0.215, 6.855, 18.802], [0.193, 10.402, 22.446], [5.381, 7.609, 18.263], [5.948, 1.725, 14.405], [3.626, 8.999, 17.95], [1.94, 0.227, 20.627], [0.19, 1.343, 20.92], [1.941, 4.007, 22.023], [1.72, 4.645, 15.418], [5.444, 8.006, 20.431], [1.268, 6.599, 14.934], [3.877, 8.376, 15.209], [10.229, 9.335, 16.565], [1.642, 9.022, 12.471], [0.818, 2.268, 14.716], [7.271, 3.844, 17.909], [2.34, 1.184, 14.449], [9.361, 0.619, 17.037], [4.067, 5.832, 14.243], [1.358, 3.906, 18.927], [4.498, 7.567, 13.642], [6.098, 3.814, 14.801], [3.658, 8.25, 10.542], [7.442, 7.58, 15.589], [0.923, 7.798, 16.469], [6.395, 7.626, 13.444]]}, "run_times": ["melt and quench of 2 cells with the learned potential PET-MAD, 64 runs (160 atoms): 2,686 to 5,239 s each on 4 vCPUs (AMD EPYC, Intel Xeon).", "r²SCAN relaxation, 127 runs (160 atoms): 99 to 911 s each on 16 vCPUs (AMD EPYC, Intel Xeon).", "HSE06 single point, 3 runs (160 atoms): 622 to 738 s each on 16 vCPUs (Intel Xeon)."]}